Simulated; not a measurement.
{"material": "amorphous SiO₂/largely crystalline HfO₂ with an oxide layer of 75% Nb and 25% Ta", "family": "dipole layers between amorphous silica and largely crystalline hafnia", "design": {"dopant": "Ta", "codopant": "Nb", "share": 75}, "added_cations_1e14_per_cm2": {"Nb": 5.44, "Ta": 1.81}, "method": "Learned potentials made this structure. NEP89 quenched the two films, and PET-MAD relaxed them, and then, with every mass set to 25 u, melted the middle of the stack at 5000 K, held it at 3200 K for 4.5 ps, cooled it to 1400 K in 9 ps and then to 100 K, and relaxed it. r²SCAN at 500 eV (PAW, Γ point, dipole correction) then relaxed it for up to 12 steps, towards 0.12 eV/Å. Atoms tagged 0 stayed where the potentials put them, and those tagged 2 moved as one body. The undoped stacks' and crystalline oxides' values were calculated beforehand in the DFT code, with the same PAW files. A threshold shift is the vacuum step of a blank, which is the same stack with a layer of HfO₂, less this stack's.", "check_against_measurements": "This method missed its check: for six elements, differences between mean shifts were 0.32 V off, where 0.25 was allowed and predicting no change gives 0.44. That supports a large change's direction, and not its size. The other quantities are unchecked. No measured shift was compared for Nb.", "limits": "There is no silicon channel, gate metal or fixed charge, and the layer was put at the interface by hand. The potentials have no explicit long-range electrostatics. PET-MAD's energies favour large dipoles more than r²SCAN's do, so it probably exaggerates differences between layers. The slab's free faces can set its gap. The melt's height is fixed by an assumed volume for each oxide, which the added thickness mostly repeats.", "note": "This is one small glass. Its step scatters from glass to glass by 0.6 to 1.2 V, depending on the layer, so only the mean of many is a prediction. A state's shares are as the DFT code divides it among the atoms, and another division would give other shares.", "zero_of_the_shifts": "The blank only adds HfO₂ to HfO₂, which should shift nothing, yet its vacuum step lies 0.26 ± 0.05 V from that of the stack with no layer, for an unknown cause. So the zero of these shifts is unsure by about that much, and those from the blank were mostly more negative than the measured ones.", "threshold_shift_of_all_cells_V": {"mean": -0.292, "standard_error": 0.065, "cells": 128, "mean_from_the_stack_with_no_layer": -0.027}, "r2SCAN": {"vacuum_step_hafnia_less_silica_eV": -0.672, "slab_gap_eV": 3.052, "highest_filled_state_shares": {"O": 0.95, "Si": 0.0, "Hf": 0.05, "Nb": 0.0, "Ta": 0.0}, "lowest_empty_state_shares": {"O": 0.31, "Si": 0.01, "Hf": 0.02, "Nb": 0.66, "Ta": 0.0}, "threshold_shift_V": -1.183, "largest_force_left_eV_per_angstrom": 0.104, "dopants": {"Nb": {"effective_coordination_number": 4.52, "oxygen_bond_angstrom": 1.905, "share_of_its_oxygens_on_Si": 0.27, "share_of_its_oxygens_on_Hf": 0.36}, "Ta": {"effective_coordination_number": 4.96, "oxygen_bond_angstrom": 1.933, "share_of_its_oxygens_on_Si": 0.6, "share_of_its_oxygens_on_Hf": 0.3}}, "Si_O_Si_bridges": 41, "oxygens_on_one_Si": 14, "O_O_bonds": 0}, "structure_from_the_learned_potentials": {"cell_angstrom": [10.5, 10.5, 30.0], "elements": "O O O O O O O O O O Si O O Si O Si O Si Si Si O O Si O Si Si O O O O O O O O O Si Si Si Si O O O O Si Si Si Si O O O O O O Si O Si Si Si O Si Si O O O Si O O O O O O O Hf O O Hf O O O Hf Hf O Hf O Hf Hf Hf Hf O Hf O O Hf O O O Hf Hf Hf O O O O O O O O O O O O Hf Hf O Hf Hf O O O Hf O O Hf O O O O O Hf O O O O O O Hf O O Hf O O O O Hf Nb O O O O Nb O O O O O Nb O Nb O O O O Nb Ta O O O Ta O O Nb O", "tags": "0000001010011001100101110011100000010111111100110101001010111010101111111112112222111122112121221122222111122212112212111111212121221221221122221111111111111111111111111111", "positions_angstrom": [[5.554, 1.892, 6.309], [6.562, 4.452, 5.801], [10.26, 9.547, 7.746], [0.335, 1.472, 8.865], [4.855, 10.169, 7.673], [3.696, 0.195, 5.333], [0.328, 4.345, 10.098], [0.95, 10.071, 5.42], [9.118, 6.661, 13.636], [6.982, 8.707, 7.774], [5.445, 3.518, 6.603], [7.928, 4.626, 14.873], [4.938, 1.328, 10.876], [2.313, 3.588, 6.237], [0.058, 5.784, 8.012], [3.61, 7.126, 9.752], [0.129, 4.523, 14.275], [0.138, 5.9, 6.397], [1.889, 1.726, 8.469], [4.004, 8.349, 15.151], [4.656, 7.613, 8.578], [9.132, 8.053, 11.502], [9.329, 5.414, 14.624], [8.169, 3.805, 9.472], [2.177, 0.62, 5.793], [10.296, 10.442, 9.075], [5.35, 4.807, 12.722], [8.436, 1.997, 14.218], [9.239, 2.533, 11.366], [8.821, 9.131, 5.716], [3.919, 3.954, 6.145], [5.776, 3.847, 8.193], [0.394, 7.495, 6.048], [2.238, 0.575, 7.401], [6.264, 9.827, 5.533], [5.827, 0.024, 11.238], [7.304, 8.705, 6.161], [3.422, 1.679, 11.299], [0.903, 5.721, 9.4], [3.578, 4.315, 14.653], [8.882, 0.302, 9.834], [6.222, 5.382, 10.238], [0.537, 6.922, 10.383], [5.681, 5.941, 11.638], [7.601, 5.665, 6.243], [6.919, 4.729, 8.997], [8.738, 0.97, 11.31], [4.979, 9.63, 12.268], [7.612, 5.646, 7.866], [4.299, 6.627, 11.154], [9.173, 5.46, 5.796], [9.645, 0.268, 12.502], [2.057, 3.175, 7.784], [10.387, 9.056, 6.204], [0.533, 9.545, 10.178], [5.102, 0.3, 6.189], [4.497, 3.648, 13.449], [5.566, 8.991, 8.539], [2.537, 6.01, 9.201], [0.213, 8.293, 11.155], [9.305, 3.977, 10.613], [7.103, 7.134, 5.706], [3.02, 8.531, 10.347], [1.957, 2.213, 5.37], [8.477, 6.718, 12.16], [1.336, 4.87, 5.887], [6.001, 9.541, 9.97], [6.859, 6.902, 12.191], [3.515, 2.938, 12.345], [8.833, 5.266, 11.5], [2.676, 1.859, 9.878], [7.217, 0.656, 11.763], [4.907, 3.019, 19.209], [2.64, 9.182, 19.768], [4.97, 9.728, 20.578], [1.25, 7.196, 23.135], [4.687, 9.314, 17.61], [8.19, 7.0, 20.988], [8.25, 5.83, 24.611], [10.0, 4.531, 24.24], [4.752, 1.947, 23.138], [4.752, 5.827, 24.607], [8.175, 8.312, 19.256], [8.295, 1.764, 21.023], [0.351, 5.771, 17.648], [7.607, 5.063, 16.815], [6.498, 9.78, 24.237], [6.503, 4.534, 24.238], [9.197, 4.509, 18.054], [6.583, 0.4, 20.499], [6.499, 8.307, 22.845], [5.397, 0.991, 16.365], [1.249, 1.945, 23.139], [1.234, 6.842, 21.103], [1.249, 8.636, 24.66], [8.248, 0.578, 24.614], [4.337, 8.234, 19.286], [9.959, 5.783, 20.588], [9.998, 9.781, 24.238], [3.001, 3.056, 22.853], [10.0, 3.057, 22.852], [8.247, 8.636, 24.657], [4.754, 3.387, 24.664], [0.947, 7.677, 17.083], [1.693, 4.737, 16.51], [4.612, 6.95, 21.011], [4.547, 4.475, 20.516], [4.747, 0.578, 24.61], [10.0, 8.307, 22.848], [3.0, 8.308, 22.848], [3.982, 3.946, 17.69], [8.25, 7.195, 23.132], [2.835, 5.721, 20.439], [3.681, 1.352, 18.686], [4.749, 7.195, 23.133], [3.001, 4.531, 24.24], [1.288, 1.247, 20.917], [1.251, 5.826, 24.608], [8.362, 4.483, 20.68], [6.404, 5.737, 20.48], [5.607, 8.55, 15.312], [7.6, 0.163, 15.722], [9.914, 0.559, 20.408], [3.342, 6.514, 18.712], [8.251, 3.388, 24.664], [8.282, 9.716, 20.745], [9.997, 5.778, 22.652], [6.362, 7.273, 19.18], [8.25, 1.944, 23.14], [4.755, 1.775, 20.993], [1.25, 3.385, 24.667], [2.993, 0.529, 22.653], [1.791, 10.474, 17.531], [3.0, 5.78, 22.653], [9.996, 0.529, 22.654], [3.131, 0.411, 20.509], [4.75, 8.635, 24.661], [6.497, 0.529, 22.653], [8.276, 3.07, 19.246], [9.896, 9.621, 18.754], [1.247, 0.576, 24.612], [6.502, 5.779, 22.65], [6.503, 3.058, 22.85], [2.999, 9.782, 24.238], [6.89, 1.951, 15.362], [5.676, 5.544, 16.31], [2.697, 0.432, 12.077], [9.444, 6.043, 16.141], [6.562, 4.5, 18.798], [3.871, 5.265, 16.384], [3.549, 7.983, 13.638], [7.343, 3.004, 16.796], [3.263, 9.783, 15.434], [7.817, 8.114, 17.107], [3.462, 7.096, 16.032], [0.403, 9.404, 17.167], [10.357, 10.041, 15.422], [3.553, 0.633, 16.791], [1.009, 1.952, 13.751], [10.44, 2.32, 16.02], [1.221, 8.511, 12.397], [9.765, 1.838, 18.958], [1.247, 3.232, 15.273], [6.547, 9.434, 16.764], [9.708, 6.937, 18.964], [5.56, 2.621, 14.15], [6.966, 9.941, 18.629], [3.087, 9.081, 12.17], [1.053, 4.949, 19.48], [2.742, 2.039, 15.925], [10.015, 0.972, 14.222], [6.579, 1.932, 19.138]]}, "structure_after_r2SCAN": {"cell_angstrom": [10.5, 10.5, 30.0], "elements": "O O O O O O O O O O Si O O Si O Si O Si Si Si O O Si O Si Si O O O O O O O O O Si Si Si Si O O O O Si Si Si Si O O O O O O Si O Si Si Si O Si Si O O O Si O O O O O O O Hf O O Hf O O O Hf Hf O Hf O Hf Hf Hf Hf O Hf O O Hf O O O Hf Hf Hf O O O O O O O O O O O O Hf Hf O Hf Hf O O O Hf O O Hf O O O O O Hf O O O O O O Hf O O Hf O O O O Hf Nb O O O O Nb O O O O O Nb O Nb O O O O Nb Ta O O O Ta O O Nb O", "tags": "0000001010011001100101110011100000010111111100110101001010111010101111111112112222111122112121221122222111122212112212111111212121221221221122221111111111111111111111111111", "positions_angstrom": [[5.554, 1.892, 6.309], [6.562, 4.452, 5.801], [10.26, 9.547, 7.746], [0.335, 1.472, 8.865], [4.855, 10.169, 7.673], [3.696, 0.195, 5.333], [0.315, 4.339, 10.107], [0.95, 10.071, 5.42], [9.071, 6.63, 13.678], [6.982, 8.707, 7.774], [5.445, 3.518, 6.603], [7.75, 4.647, 14.896], [4.886, 1.296, 10.906], [2.313, 3.588, 6.237], [0.058, 5.784, 8.012], [3.603, 7.126, 9.747], [-0.056, 4.415, 14.325], [0.138, 5.9, 6.397], [1.889, 1.726, 8.469], [3.787, 8.254, 15.182], [4.656, 7.613, 8.578], [9.091, 8.013, 11.517], [9.19, 5.369, 14.671], [8.169, 3.807, 9.469], [2.177, 0.62, 5.793], [10.296, 10.442, 9.075], [5.243, 4.764, 12.723], [8.232, 1.845, 14.283], [9.21, 2.518, 11.375], [8.821, 9.131, 5.716], [3.919, 3.954, 6.145], [5.776, 3.847, 8.193], [0.394, 7.495, 6.048], [2.238, 0.575, 7.401], [6.264, 9.827, 5.533], [5.785, -0.001, 11.253], [7.304, 8.705, 6.161], [3.366, 1.642, 11.316], [0.891, 5.713, 9.406], [3.459, 4.252, 14.663], [8.873, 0.305, 9.823], [6.206, 5.346, 10.252], [0.504, 6.919, 10.368], [5.645, 5.891, 11.653], [7.601, 5.665, 6.243], [6.919, 4.729, 8.997], [8.702, 0.956, 11.304], [4.944, 9.596, 12.288], [7.612, 5.646, 7.866], [4.297, 6.638, 11.15], [9.173, 5.46, 5.796], [9.57, 0.233, 12.507], [2.057, 3.175, 7.784], [10.387, 9.056, 6.204], [0.498, 9.532, 10.189], [5.102, 0.3, 6.189], [4.392, 3.604, 13.465], [5.566, 8.991, 8.539], [2.526, 6.005, 9.214], [0.166, 8.276, 11.159], [9.294, 3.964, 10.625], [7.103, 7.134, 5.706], [2.992, 8.523, 10.336], [1.957, 2.213, 5.37], [8.447, 6.681, 12.197], [1.336, 4.87, 5.887], [5.975, 9.526, 9.979], [6.825, 6.832, 12.231], [3.422, 2.902, 12.352], [8.82, 5.239, 11.528], [2.657, 1.85, 9.881], [7.178, 0.646, 11.739], [4.665, 2.919, 19.246], [2.364, 9.097, 19.817], [4.7, 9.635, 20.618], [0.975, 7.078, 23.186], [4.442, 9.215, 17.665], [7.936, 6.884, 21.038], [7.975, 5.713, 24.662], [9.726, 4.413, 24.291], [4.478, 1.829, 23.189], [4.478, 5.71, 24.658], [7.928, 8.18, 19.334], [8.024, 1.661, 21.057], [0.169, 5.691, 17.727], [7.418, 5.047, 16.837], [6.224, 9.662, 24.288], [6.228, 4.417, 24.289], [8.96, 4.439, 18.101], [6.323, 0.295, 20.548], [6.224, 8.189, 22.896], [5.16, 0.906, 16.389], [0.974, 1.827, 23.19], [0.964, 6.731, 21.152], [0.974, 8.518, 24.711], [7.973, 0.46, 24.665], [4.049, 8.136, 19.348], [9.696, 5.661, 20.642], [9.723, 9.664, 24.289], [2.726, 2.939, 22.904], [9.726, 2.939, 22.903], [7.972, 8.519, 24.708], [4.479, 3.27, 24.715], [0.74, 7.609, 17.168], [1.496, 4.643, 16.551], [4.318, 6.847, 21.055], [4.279, 4.369, 20.553], [4.472, 0.46, 24.661], [9.726, 8.189, 22.899], [2.725, 8.19, 22.899], [3.775, 3.848, 17.708], [7.975, 7.077, 23.184], [2.562, 5.604, 20.504], [3.435, 1.252, 18.721], [4.474, 7.078, 23.184], [2.726, 4.413, 24.291], [1.016, 1.148, 20.962], [0.976, 5.709, 24.659], [8.1, 4.369, 20.728], [6.13, 5.624, 20.534], [5.384, 8.466, 15.371], [7.4, 0.056, 15.878], [9.646, 0.463, 20.442], [3.034, 6.418, 18.768], [7.976, 3.27, 24.715], [8.024, 9.606, 20.803], [9.723, 5.661, 22.703], [6.09, 7.176, 19.274], [7.976, 1.827, 23.191], [4.498, 1.676, 21.032], [0.975, 3.267, 24.718], [2.718, 0.412, 22.704], [1.545, 10.39, 17.569], [2.725, 5.662, 22.704], [9.721, 0.411, 22.706], [2.864, 0.321, 20.558], [4.475, 8.518, 24.712], [6.222, 0.412, 22.704], [8.014, 2.978, 19.274], [9.628, 9.515, 18.786], [0.972, 0.459, 24.663], [6.227, 5.662, 22.701], [6.228, 2.94, 22.902], [2.724, 9.665, 24.289], [6.683, 1.828, 15.437], [5.463, 5.483, 16.382], [2.641, 0.391, 12.076], [9.319, 5.969, 16.193], [6.308, 4.394, 18.858], [3.663, 5.166, 16.406], [3.451, 7.911, 13.634], [7.13, 2.962, 16.8], [3.026, 9.676, 15.47], [7.52, 7.895, 17.18], [3.228, 6.997, 16.04], [0.159, 9.317, 17.213], [10.133, 9.922, 15.441], [3.327, 0.524, 16.844], [0.857, 1.868, 13.811], [10.221, 2.201, 16.053], [1.178, 8.483, 12.395], [9.498, 1.732, 18.986], [1.041, 3.125, 15.331], [6.322, 9.296, 16.843], [9.476, 6.835, 19.02], [5.426, 2.554, 14.17], [6.721, 9.812, 18.69], [3.048, 9.039, 12.173], [0.792, 4.809, 19.557], [2.544, 1.951, 15.987], [9.848, 0.878, 14.27], [6.326, 1.815, 19.157]]}, "run_times": ["melt and quench of 2 cells with the learned potential PET-MAD, 64 runs (172 atoms): 2,526 to 6,703 s each on 4 vCPUs (AMD EPYC, Intel Xeon).", "r²SCAN relaxation, 128 runs (172 atoms): 105 to 1,336 s each on 16 vCPUs (AMD EPYC, Intel Xeon).", "HSE06 single point, 4 runs (172 atoms): 536 to 884 s each on 16 vCPUs (AMD EPYC)."]}